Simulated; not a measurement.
{"formula": "Fr2NaMo3F12", "space_group": "R-3m", "property": "magnetic ground state among collinear orders", "method": {"name": "r²SCAN+U (U = 2.7 eV on Mo)", "program": "dft", "known_error": "On oxides and halides with a U in our tests, it told rightly whether a magnet has a net moment or is an antiferromagnet in 158 of 184, missed measured ordered moments by 0.3 μB on average, and gave an order to 10 of 11 that really have none."}, "notes": ["The moments are spins alone, and a site's is that within a sphere whose radius is about 0.4 of its atom's shortest bond. That holds only a third to three quarters of a 4d or 5d ion's spin.", "A label such as F1 counts that element's sites, in the structure's order.", "The values with spin–orbit coupling rest on a further run, with no atom moved and the spins started along c. All the others leave it out.", "Nearly all the compounds of Fr from which the hull is built are copies of like elements' compounds, so a missing competing phase is likelier than usual.", "The gap in r²SCAN+U may be too narrow, but a U on Mo or W can also open a gap in a crystal that is really a metal."], "caution": "Some of these results are doubtful; see the notes after them.", "values": {"magnetic_order": "ferromagnetic", "kind_of_order_is_decided_in_this_method": false, "net_moment_μB_per_formula_unit": 9.0, "magnetisation_T": 0.32, "site_moments_μB": {"Mo": 1.7, "F1": 0.05, "F2": 0.05}, "with_spin_orbit": {"sizes_of_spin_moments_μB": {"Mo": 1.69}, "net_spin_moment_μB_per_formula_unit": 8.99}, "without_it_on_the_same_k_points": {"sizes_of_spin_moments_μB": {"Mo": 1.7}, "net_spin_moment_μB_per_formula_unit": 9.0}, "list_of_orders": [{"order": "parallel spins", "energy_meV_per_magnetic_atom": 0}, {"order": "spins opposed in none of the Mo–Mo pairs at 3.87 Å, none at 6.70 Å and all at 6.79 Å", "energy_meV_per_magnetic_atom": 0.0}, {"order": "spins opposed in 2/3 of the Mo–Mo pairs at 3.87 Å, 1/3 at 6.70 Å and 1/3 at 6.79 Å", "energy_meV_per_magnetic_atom": 0.7}, {"order": "spins opposed in 2/3 of the Mo–Mo pairs at 3.87 Å, 2/3 at 6.70 Å and 1/3 at 6.79 Å", "energy_meV_per_magnetic_atom": 0.7}]}, "structure": {"cell": {"a": 7.737, "c": 19.25}, "sites": [["Fr", "6c", 0, 0, 0.369], ["Na", "3a", 0, 0, 0], ["Mo", "9d", 0.5, 0, 0.5], ["F", "18h", 0.1337, 0.8663, 0.1844], ["F", "18h", 0.1442, 0.8558, 0.9373]], "relaxed_in": "r²SCAN+U (U = 2.7 eV on Mo)", "starting_structure": "a guess, made by putting other elements into another crystal's structure, with its cell estimated from like compounds, by learned potentials and a fit to DFT's volumes"}, "ground_state": {"method": "r²SCAN+U", "program": "dft", "energy_above_hull_meV_per_atom": 2}, "notes_on_the_results": {"notes": ["By their coarse meshes of k-points, the list's energies can be several meV off.", "The lowest orders that were compared lie within 1 meV per magnetic atom of each other, so in this method the crystal would order only below about 10 K, if at all, unless other pairs of spins couple more strongly.", "The magnetic order is undecided, since the lowest states are too close to rank with confidence. One of them has opposed spins and no net moment, and the values are for another.", "This is the lowest state found from seven collinear starts. The list's distances and energies, per Mo, are from rougher runs with fewer k-points, on the structure relaxed from parallel spins. With the full k-points, and relaxed only where that promised a gain, the best other state lies within 0.1 meV per Mo of it. In the rougher runs, an opposed order at +0.7 meV per Mo has a gap in r²SCAN+U that is 0.26 eV wider than parallel spins'. The list leaves out further states, from +0.7 up."]}}